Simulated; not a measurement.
{"formula": "Ca2Rh5Si4", "space_group": "Fmmm", "property": "Bader charges", "method": {"name": "r²SCAN, with Bader's analysis of the density", "program": "our DFT code", "known_error": "In our tests on over 100 crystals, our DFT code's and VASP's mean charges of an element differed by 0.01 e in the median, and by about 0.3 e at most, in perchlorates, where our DFT code's match a calculation with all the electrons."}, "notes": ["Sites are numbered by element in the order of the structure's list, and are given only where an element's atoms differ by 0.05 e or more.", "A Bader charge is not an oxidation state: in a salt it's usually smaller, and in an alloy it also counts how the atoms share the space.", "Our own script averages the atoms' charges, and gives any maximum of the density on a bond between two like atoms of a non-metal or metalloid to those atoms.", "Electrons between the atoms, as in an electride, count as an atom's unless the density has a maximum there."], "values": {"mean_charges_e": {"Ca": 1.45, "Rh": -1.11, "Si": 0.66}, "charges_of_unlike_sites_e": {"Rh1": -1.23, "Rh2": -0.83, "Rh3": -1.33}, "mean_basin_volumes_Å3": {"Ca": 13.6, "Rh": 21.1, "Si": 13.6}}, "structure": {"cell": {"a": 5.647, "b": 9.778, "c": 13.563}, "sites": [["Ca", "8i", 0, 0, 0.3716], ["Rh", "4a", 0, 0, 0], ["Rh", "8e", 0.25, 0.25, 0], ["Rh", "8f", 0.25, 0.25, 0.25], ["Si", "16m", 0, 0.1574, 0.1301]], "relaxed_in": "r²SCAN", "starting_structure": "a calculated one from the Alexandria database"}, "ground_state": {"method": "r²SCAN", "program": "our DFT code", "energy_above_hull_meV_per_atom": 80, "magnetic_order": "none"}, "run_times": {"this_property": ["Our DFT code, r²SCAN single point with Bader charges (11 atoms, 525 k-points): 43 s on 4 vCPUs (AMD EPYC)."]}}